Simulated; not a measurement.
{"material": "amorphous Ba₀.₈Al₀.₂O₁.₁ on 4H-SiC", "family": "amorphous insulators on GaN and silicon carbide", "design": {"channel": "4H-SiC", "host": "Ba", "guest": "Al", "share": 0.2, "nitrogen": 0}, "what": "one periodic stack of amorphous Ba₀.₈Al₀.₂O₁.₁ and 4H-SiC(0001), with two interfaces", "formula": "Al8Ba32C120H24O56Si120", "method": "Quenched from the melt with the learned potential PET-MAD, and partly relaxed in r²SCAN with the channel's inner planes held. The barriers use this stack's line-up, HSE06 edges for the channel, and dielectric-dependent PBE0 edges for the vibrating glass. The channel is two mirrored halves, whose backs are capped with hydrogen and face each other across a gap.", "check_against_measurements": {"summary": "Barriers for holes were compared with 18 photoemission values from three groups, mostly of simple oxides on GaN. A change of insulator within one group's values was 0.63 eV off, against 1.03 eV for predicting no change, but among the metal oxides alone it was hardly better than predicting no change. Barriers for electrons failed the same check (1.6 eV off, no better than no change), and oxynitrides, the interface's own dipole and the other properties are unchecked.", "properties": {"barrier for holes": {"bar": "missed, with an error in a change of 0.63 eV, where 0.5 was allowed and predicting no change gives 1.03", "least_change_taken_as_resolved": "0.65 eV"}}, "failed": {"barrier for electrons": "an error in a change of 1.63 eV, against a bar of 0.50 and 1.60 for predicting no change"}}, "known_limit": "Against 12 measured cases on GaN and SiC, ten of this method's conduction edges were within about 0.8 eV, as often high as low. MgO's was about 3 eV too low, and that of an oxide of Al and Ti 1.5 eV too high. So a change in the barrier for electrons between insulators was no better than predicting none.", "caveats": ["By our own rule, a cell is partly crystallised if its cations' strongest Bragg peak is over half a perfect crystal's. Glassy ones have 0.15 to 0.4 of it, and some lie between.", "The hybrid's gaps of these glasses can miss those of real films by about 2 eV either way. Silica's is 9.9 eV against a measured 8.9 (Afanas'ev and Stesmans, 2000), and MgO's barriers on GaN are 2.3 eV for holes and 0.1 for electrons, against a measured 1.2 and 2.8 (Supardan and colleagues, 2019)."], "quench_ps": 13.8, "partly_crystallised": false, "strongest_bragg_peak_of_the_cations": 0.217, "barriers_ev": {"electrons": -0.214, "holes": 1.552}, "r2scan_gap_at_one_k_point_ev": 1.559, "largest_force_left_ev_angstrom": 0.154, "structure_from_learned_potential": {"lattice_angstrom": [[9.228, 5.328, 0.0], [-9.228, 5.328, 0.0], [0.0, 0.0, 50.087]], "sites_fractional": [["Si", 0.9979, 0.5017, 0.5497], ["Si", 0.1653, 0.8424, 0.5484], ["Si", 0.998, 0.0008, 0.5474], ["Si", 0.1684, 0.3383, 0.5489], ["Si", 0.3348, 0.6686, 0.5468], ["Si", 0.3345, 0.1689, 0.5378], ["Si", 0.5009, 0.5068, 0.5483], ["Si", 0.6664, 0.835, 0.5463], ["Si", 0.5003, 0.0005, 0.547], ["Si", 0.6664, 0.3324, 0.5468], ["Si", 0.8338, 0.6723, 0.5483], ["Si", 0.8323, 0.1675, 0.5474], ["C", 0.166, 0.6708, 0.5364], ["C", 0.3352, 0.0016, 0.5337], ["C", 0.1669, 0.1695, 0.5346], ["C", 0.3334, 0.5012, 0.5346], ["C", 0.4993, 0.8355, 0.534], ["C", 0.5016, 0.3389, 0.5351], ["C", 0.6664, 0.6679, 0.5342], ["C", 0.8332, 0.0024, 0.5345], ["C", 0.666, 0.167, 0.5339], ["C", 0.8323, 0.5017, 0.5356], ["C", 0.9995, 0.8364, 0.5344], ["C", 0.0005, 0.3356, 0.5358], ["Si", 0.1657, 0.6669, 0.4978], ["Si", 0.3334, 0.9988, 0.4959], ["Si", 0.1655, 0.1671, 0.4962], ["Si", 0.3332, 0.5005, 0.4971], ["Si", 0.5, 0.8337, 0.4967], ["Si", 0.5015, 0.3358, 0.4962], ["Si", 0.6666, 0.667, 0.497], ["Si", 0.833, 0.0, 0.497], ["Si", 0.6672, 0.1666, 0.4967], ["Si", 0.8339, 0.5005, 0.4976], ["Si", 0.9992, 0.8331, 0.4971], ["Si", 0.0002, 0.3344, 0.4977], ["C", 0.1667, 0.5, 0.4844], ["C", 0.3333, 0.8333, 0.4844], ["C", 0.1667, 1.0, 0.4844], ["C", 0.3333, 0.3333, 0.4844], ["C", 0.5, 0.6667, 0.4844], ["C", 0.5, 0.1667, 0.4844], ["C", 0.6667, 0.5, 0.4844], ["C", 0.8333, 0.8333, 0.4844], ["C", 0.6667, 1.0, 0.4844], ["C", 0.8333, 0.3333, 0.4844], ["C", 0.0, 0.6667, 0.4844], ["C", 0.0, 0.1667, 0.4844], ["Si", 0.1667, 0.5, 0.4466], ["Si", 0.3333, 0.8333, 0.4466], ["Si", 0.1667, 1.0, 0.4466], ["Si", 0.3333, 0.3333, 0.4466], ["Si", 0.5, 0.6667, 0.4466], ["Si", 0.5, 0.1667, 0.4466], ["Si", 0.6667, 0.5, 0.4466], ["Si", 0.8333, 0.8333, 0.4466], ["Si", 0.6667, 1.0, 0.4466], ["Si", 0.8333, 0.3333, 0.4466], ["Si", 0.0, 0.6667, 0.4466], ["Si", 0.0, 0.1667, 0.4466], ["C", 0.1667, 0.6667, 0.434], ["C", 0.3333, 0.0, 0.434], ["C", 0.1667, 0.1667, 0.434], ["C", 0.3333, 0.5, 0.434], ["C", 0.5, 0.8333, 0.434], ["C", 0.5, 0.3333, 0.434], ["C", 0.6667, 0.6667, 0.434], ["C", 0.8333, 0.0, 0.434], ["C", 0.6667, 0.1667, 0.434], ["C", 0.8333, 0.5, 0.434], ["C", 0.0, 0.8333, 0.434], ["C", 0.0, 0.3333, 0.434], ["Si", 0.1667, 0.6667, 0.3963], ["Si", 0.3333, 0.0, 0.3963], ["Si", 0.1667, 0.1667, 0.3963], ["Si", 0.3333, 0.5, 0.3963], ["Si", 0.5, 0.8333, 0.3963], ["Si", 0.5, 0.3333, 0.3963], ["Si", 0.6667, 0.6667, 0.3963], ["Si", 0.8333, 0.0, 0.3963], ["Si", 0.6667, 0.1667, 0.3963], ["Si", 0.8333, 0.5, 0.3963], ["Si", 0.0, 0.8333, 0.3963], ["Si", 0.0, 0.3333, 0.3963], ["C", 1.0, 0.5, 0.3839], ["C", 0.1667, 0.8333, 0.3839], ["C", 0.0, 0.0, 0.3839], ["C", 0.1667, 0.3333, 0.3839], ["C", 0.3333, 0.6667, 0.3839], ["C", 0.3333, 0.1667, 0.3839], ["C", 0.5, 0.5, 0.3839], ["C", 0.6667, 0.8333, 0.3839], ["C", 0.5, 1.0, 0.3839], ["C", 0.6667, 0.3333, 0.3839], ["C", 0.8333, 0.6667, 0.3839], ["C", 0.8333, 0.1667, 0.3839], ["Si", 1.0, 0.5, 0.3461], ["Si", 0.1667, 0.8333, 0.3461], ["Si", 0.0, 0.0, 0.3461], ["Si", 0.1667, 0.3333, 0.3461], ["Si", 0.3333, 0.6667, 0.3461], ["Si", 0.3333, 0.1667, 0.3461], ["Si", 0.5, 0.5, 0.3461], ["Si", 0.6667, 0.8333, 0.3461], ["Si", 0.5, 1.0, 0.3461], ["Si", 0.6667, 0.3333, 0.3461], ["Si", 0.8333, 0.6667, 0.3461], ["Si", 0.8333, 0.1667, 0.3461], ["C", 0.1667, 0.6667, 0.3335], ["C", 0.3333, 0.0, 0.3335], ["C", 0.1667, 0.1667, 0.3335], ["C", 0.3333, 0.5, 0.3335], ["C", 0.5, 0.8333, 0.3335], ["C", 0.5, 0.3333, 0.3335], ["C", 0.6667, 0.6667, 0.3335], ["C", 0.8333, 0.0, 0.3335], ["C", 0.6667, 0.1667, 0.3335], ["C", 0.8333, 0.5, 0.3335], ["C", 0.0, 0.8333, 0.3335], ["C", 0.0, 0.3333, 0.3335], ["H", 0.1667, 0.6667, 0.3121], ["H", 0.3333, 0.0, 0.3121], ["H", 0.1667, 0.1667, 0.3121], ["H", 0.3333, 0.5, 0.3121], ["H", 0.5, 0.8333, 0.3121], ["H", 0.5, 0.3333, 0.3121], ["H", 0.6667, 0.6667, 0.3121], ["H", 0.8333, 0.0, 0.3121], ["H", 0.6667, 0.1667, 0.3121], ["H", 0.8333, 0.5, 0.3121], ["H", 0.0, 0.8333, 0.3121], ["H", 0.0, 0.3333, 0.3121], ["Si", 0.9986, 0.5038, 0.9987], ["Si", 0.1692, 0.8352, 0.9999], ["Si", 0.9997, 0.0026, 0.9969], ["Si", 0.1674, 0.3357, 0.9984], ["Si", 0.334, 0.6677, 0.9998], ["Si", 0.3392, 0.1663, 0.9988], ["Si", 0.4988, 0.5007, 0.999], ["Si", 0.6666, 0.8349, 0.9988], ["Si", 0.5004, 0.9994, 0.9995], ["Si", 0.6666, 0.3338, 0.0112], ["Si", 0.8242, 0.6629, 0.9986], ["Si", 0.8372, 0.1773, 0.9986], ["C", 0.1665, 0.6675, 0.0123], ["C", 0.3354, 0.0007, 0.0127], ["C", 0.1693, 0.1673, 0.0108], ["C", 0.3335, 0.5011, 0.0119], ["C", 0.5006, 0.8346, 0.0124], ["C", 0.4996, 0.3352, 0.0133], ["C", 0.6638, 0.6673, 0.0123], ["C", 0.8346, 0.0051, 0.0108], ["C", 0.6656, 0.1651, 0.0128], ["C", 0.8335, 0.5024, 0.0133], ["C", 0.9973, 0.8323, 0.0103], ["C", 0.0024, 0.3387, 0.012], ["Si", 0.167, 0.6666, 0.05], ["Si", 0.3331, 0.9995, 0.0502], ["Si", 0.1664, 0.1661, 0.0492], ["Si", 0.3333, 0.5006, 0.0498], ["Si", 0.4997, 0.833, 0.05], ["Si", 0.4983, 0.3338, 0.0514], ["Si", 0.6661, 0.6675, 0.0499], ["Si", 0.8344, 0.0012, 0.0492], ["Si", 0.6664, 0.1644, 0.0512], ["Si", 0.835, 0.5021, 0.0513], ["Si", 0.9993, 0.8337, 0.0492], ["Si", 0.0012, 0.3343, 0.0497], ["C", 0.1667, 0.5, 0.0627], ["C", 0.3333, 0.8333, 0.0627], ["C", 0.1667, 1.0, 0.0627], ["C", 0.3333, 0.3333, 0.0627], ["C", 0.5, 0.6667, 0.0627], ["C", 0.5, 0.1667, 0.0627], ["C", 0.6667, 0.5, 0.0627], ["C", 0.8333, 0.8333, 0.0627], ["C", 0.6667, 1.0, 0.0627], ["C", 0.8333, 0.3333, 0.0627], ["C", 0.0, 0.6667, 0.0627], ["C", 0.0, 0.1667, 0.0627], ["Si", 0.1667, 0.5, 0.1005], ["Si", 0.3333, 0.8333, 0.1005], ["Si", 0.1667, 1.0, 0.1005], ["Si", 0.3333, 0.3333, 0.1005], ["Si", 0.5, 0.6667, 0.1005], ["Si", 0.5, 0.1667, 0.1005], ["Si", 0.6667, 0.5, 0.1005], ["Si", 0.8333, 0.8333, 0.1005], ["Si", 0.6667, 1.0, 0.1005], ["Si", 0.8333, 0.3333, 0.1005], ["Si", 0.0, 0.6667, 0.1005], ["Si", 0.0, 0.1667, 0.1005], ["C", 0.1667, 0.6667, 0.1131], ["C", 0.3333, 0.0, 0.1131], ["C", 0.1667, 0.1667, 0.1131], ["C", 0.3333, 0.5, 0.1131], ["C", 0.5, 0.8333, 0.1131], ["C", 0.5, 0.3333, 0.1131], ["C", 0.6667, 0.6667, 0.1131], ["C", 0.8333, 0.0, 0.1131], ["C", 0.6667, 0.1667, 0.1131], ["C", 0.8333, 0.5, 0.1131], ["C", 0.0, 0.8333, 0.1131], ["C", 0.0, 0.3333, 0.1131], ["Si", 0.1667, 0.6667, 0.1508], ["Si", 0.3333, 0.0, 0.1508], ["Si", 0.1667, 0.1667, 0.1508], ["Si", 0.3333, 0.5, 0.1508], ["Si", 0.5, 0.8333, 0.1508], ["Si", 0.5, 0.3333, 0.1508], ["Si", 0.6667, 0.6667, 0.1508], ["Si", 0.8333, 0.0, 0.1508], ["Si", 0.6667, 0.1667, 0.1508], ["Si", 0.8333, 0.5, 0.1508], ["Si", 0.0, 0.8333, 0.1508], ["Si", 0.0, 0.3333, 0.1508], ["C", 1.0, 0.5, 0.1633], ["C", 0.1667, 0.8333, 0.1633], ["C", 0.0, 0.0, 0.1633], ["C", 0.1667, 0.3333, 0.1633], ["C", 0.3333, 0.6667, 0.1633], ["C", 0.3333, 0.1667, 0.1633], ["C", 0.5, 0.5, 0.1633], ["C", 0.6667, 0.8333, 0.1633], ["C", 0.5, 1.0, 0.1633], ["C", 0.6667, 0.3333, 0.1633], ["C", 0.8333, 0.6667, 0.1633], ["C", 0.8333, 0.1667, 0.1633], ["Si", 1.0, 0.5, 0.2011], ["Si", 0.1667, 0.8333, 0.2011], ["Si", 0.0, 0.0, 0.2011], ["Si", 0.1667, 0.3333, 0.2011], ["Si", 0.3333, 0.6667, 0.2011], ["Si", 0.3333, 0.1667, 0.2011], ["Si", 0.5, 0.5, 0.2011], ["Si", 0.6667, 0.8333, 0.2011], ["Si", 0.5, 1.0, 0.2011], ["Si", 0.6667, 0.3333, 0.2011], ["Si", 0.8333, 0.6667, 0.2011], ["Si", 0.8333, 0.1667, 0.2011], ["C", 0.1667, 0.6667, 0.2137], ["C", 0.3333, 0.0, 0.2137], ["C", 0.1667, 0.1667, 0.2137], ["C", 0.3333, 0.5, 0.2137], ["C", 0.5, 0.8333, 0.2137], ["C", 0.5, 0.3333, 0.2137], ["C", 0.6667, 0.6667, 0.2137], ["C", 0.8333, 0.0, 0.2137], ["C", 0.6667, 0.1667, 0.2137], ["C", 0.8333, 0.5, 0.2137], ["C", 0.0, 0.8333, 0.2137], ["C", 0.0, 0.3333, 0.2137], ["H", 0.1667, 0.6667, 0.235], ["H", 0.3333, 0.0, 0.235], ["H", 0.1667, 0.1667, 0.235], ["H", 0.3333, 0.5, 0.235], ["H", 0.5, 0.8333, 0.235], ["H", 0.5, 0.3333, 0.235], ["H", 0.6667, 0.6667, 0.235], ["H", 0.8333, 0.0, 0.235], ["H", 0.6667, 0.1667, 0.235], ["H", 0.8333, 0.5, 0.235], ["H", 0.0, 0.8333, 0.235], ["H", 0.0, 0.3333, 0.235], ["O", 0.3311, 0.8045, 0.7619], ["O", 0.5979, 0.4356, 0.9031], ["O", 0.8365, 0.6841, 0.5802], ["Ba", 0.3965, 0.2924, 0.7368], ["O", 0.5489, 0.8525, 0.6971], ["O", 0.7502, 0.2519, 0.702], ["O", 0.0419, 0.6565, 0.8932], ["Ba", 0.8461, 0.8843, 0.6165], ["O", 0.1735, 0.3319, 0.5809], ["Ba", 0.6514, 0.8316, 0.7811], ["O", 0.8153, 0.0952, 0.7558], ["O", 0.3358, 0.6804, 0.9666], ["Ba", 0.7857, 0.2279, 0.808], ["Al", 0.5073, 0.6768, 0.595], ["O", 0.3039, 0.9136, 0.8683], ["O", 0.3899, 0.1408, 0.6981], ["O", 0.3733, 0.1763, 0.9672], ["O", 0.5001, 0.9918, 0.9663], ["O", 0.3099, 0.1617, 0.8448], ["Ba", 0.9821, 0.7819, 0.9352], ["O", 0.2156, 0.82, 0.6582], ["O", 0.9931, 0.5261, 0.6489], ["O", 0.8113, 0.1632, 0.58], ["Ba", 0.2742, 0.7059, 0.7072], ["Al", 0.3441, 0.841, 0.9531], ["Ba", 0.5102, 0.9304, 0.6533], ["Ba", 0.2072, 0.1877, 0.9349], ["O", 0.9013, 0.7356, 0.6512], ["O", 0.168, 0.3416, 0.9661], ["O", 0.6612, 0.8299, 0.9665], ["O", 0.0806, 0.3187, 0.8245], ["Ba", 0.7932, 0.6469, 0.8732], ["Al", 0.0263, 0.6882, 0.6652], ["O", 0.2777, 0.6294, 0.8728], ["O", 0.7293, 0.1255, 0.8556], ["Ba", 0.7669, 0.0269, 0.9335], ["Ba", 0.5449, 0.6463, 0.9305], ["Ba", 0.9196, 0.0385, 0.8653], ["Ba", 0.151, 0.529, 0.7757], ["Ba", 0.2448, 0.157, 0.6022], ["O", 0.0923, 0.2721, 0.8947], ["Ba", 0.9809, 0.4226, 0.8641], ["O", 0.5487, 0.9883, 0.7998], ["O", 0.9819, 0.5162, 0.967], ["Al", 0.3799, 0.9507, 0.7862], ["O", 0.6748, 0.1859, 0.6277], ["O", 0.6479, 0.309, 0.5792], ["O", 0.4947, 0.4808, 0.967], ["Ba", 0.5142, 0.8615, 0.8471], ["O", 0.0062, 0.018, 0.579], ["O", 0.1928, 0.8435, 0.9672], ["O", 0.8265, 0.203, 0.9672], ["O", 0.9315, 0.9185, 0.7735], ["Ba", 0.1384, 0.0101, 0.6782], ["O", 0.6213, 0.4985, 0.71], ["Ba", 0.1132, 0.8674, 0.7476], ["O", 0.7819, 0.4428, 0.8382], ["Ba", 0.2885, 0.3965, 0.86], ["Ba", 0.7891, 0.5081, 0.6151], ["O", 0.1322, 0.2008, 0.7523], ["O", 0.9931, 0.5002, 0.5822], ["O", 0.1037, 0.4774, 0.7266], ["O", 0.1812, 0.8794, 0.5797], ["O", 0.8007, 0.8431, 0.9039], ["Ba", 0.1974, 0.7129, 0.6109], ["Al", 0.9529, 0.0529, 0.7493], ["Ba", 0.1229, 0.4895, 0.9326], ["O", 0.9739, 0.608, 0.7713], ["Al", 0.2332, 0.7543, 0.888], ["Ba", 0.5801, 0.0479, 0.7315], ["Ba", 0.8526, 0.496, 0.7283], ["Ba", 0.7254, 0.7498, 0.693], ["O", 0.5323, 0.731, 0.6279], ["O", 0.5017, 0.009, 0.5796], ["O", 0.0248, 0.7162, 0.7004], ["Ba", 0.8924, 0.7009, 0.8094], ["O", 0.2463, 0.9094, 0.8111], ["O", 0.5042, 0.5184, 0.581], ["O", 0.7982, 0.634, 0.9668], ["O", 0.0793, 0.1327, 0.6388], ["Ba", 0.9791, 0.2534, 0.7017], ["Al", 0.2217, 0.9664, 0.8436], ["Ba", 0.6458, 0.3612, 0.949], ["O", 0.3238, 0.8045, 0.9194], ["O", 0.6749, 0.7657, 0.8264], ["Ba", 0.5572, 0.2343, 0.8661], ["O", 0.0333, 0.8992, 0.8445], ["Ba", 0.6084, 0.3169, 0.6745], ["O", 0.0001, 0.0034, 0.9641], ["O", 0.3539, 0.6686, 0.5792], ["Al", 0.6541, 0.1582, 0.5938], ["O", 0.9459, 0.9841, 0.7164], ["Ba", 0.9957, 0.3075, 0.6193], ["O", 0.3825, 0.0898, 0.766], ["O", 0.6557, 0.8248, 0.5785], ["Ba", 0.156, 0.1375, 0.8011]]}, "structure_after_r2scan": {"lattice_angstrom": [[9.228, 5.328, 0.0], [-9.228, 5.328, 0.0], [0.0, 0.0, 50.087]], "sites_fractional": [["Si", 0.9962, 0.4973, 0.5499], ["Si", 0.1643, 0.8412, 0.5486], ["Si", 0.9969, 0.9991, 0.5478], ["Si", 0.1683, 0.3358, 0.549], ["Si", 0.3361, 0.6662, 0.5474], ["Si", 0.3335, 0.1664, 0.5383], ["Si", 0.5006, 0.503, 0.5478], ["Si", 0.6665, 0.8325, 0.5467], ["Si", 0.4987, 0.9972, 0.5468], ["Si", 0.6647, 0.3286, 0.547], ["Si", 0.8334, 0.6689, 0.5487], ["Si", 0.8307, 0.1646, 0.5474], ["C", 0.1662, 0.6687, 0.5373], ["C", 0.334, 0.9994, 0.5337], ["C", 0.1661, 0.1672, 0.5347], ["C", 0.333, 0.4992, 0.5347], ["C", 0.4993, 0.8329, 0.5342], ["C", 0.501, 0.3357, 0.5349], ["C", 0.6668, 0.666, 0.5344], ["C", 0.8323, 0.0001, 0.5347], ["C", 0.6649, 0.1645, 0.5339], ["C", 0.8312, 0.4988, 0.5359], ["C", 0.9982, 0.8341, 0.5347], ["C", 0.9997, 0.3328, 0.5359], ["Si", 0.1658, 0.6665, 0.4982], ["Si", 0.3332, 0.9986, 0.4959], ["Si", 0.1655, 0.1667, 0.4962], ["Si", 0.3331, 0.5003, 0.4972], ["Si", 0.5002, 0.8333, 0.4969], ["Si", 0.5012, 0.3351, 0.4961], ["Si", 0.6668, 0.6668, 0.4972], ["Si", 0.8327, 0.9994, 0.4971], ["Si", 0.6671, 0.1662, 0.4968], ["Si", 0.8335, 0.4998, 0.4978], ["Si", 0.9988, 0.8327, 0.4973], ["Si", 0.0001, 0.3338, 0.4978], ["C", 0.1667, 0.5, 0.4844], ["C", 0.3333, 0.8333, 0.4844], ["C", 0.1667, 1.0, 0.4844], ["C", 0.3333, 0.3333, 0.4844], ["C", 0.5, 0.6667, 0.4844], ["C", 0.5, 0.1667, 0.4844], ["C", 0.6667, 0.5, 0.4844], ["C", 0.8333, 0.8333, 0.4844], ["C", 0.6667, 1.0, 0.4844], ["C", 0.8333, 0.3333, 0.4844], ["C", 0.0, 0.6667, 0.4844], ["C", 0.0, 0.1667, 0.4844], ["Si", 0.1667, 0.5, 0.4466], ["Si", 0.3333, 0.8333, 0.4466], ["Si", 0.1667, 1.0, 0.4466], ["Si", 0.3333, 0.3333, 0.4466], ["Si", 0.5, 0.6667, 0.4466], ["Si", 0.5, 0.1667, 0.4466], ["Si", 0.6667, 0.5, 0.4466], ["Si", 0.8333, 0.8333, 0.4466], ["Si", 0.6667, 1.0, 0.4466], ["Si", 0.8333, 0.3333, 0.4466], ["Si", 0.0, 0.6667, 0.4466], ["Si", 0.0, 0.1667, 0.4466], ["C", 0.1667, 0.6667, 0.434], ["C", 0.3333, 0.0, 0.434], ["C", 0.1667, 0.1667, 0.434], ["C", 0.3333, 0.5, 0.434], ["C", 0.5, 0.8333, 0.434], ["C", 0.5, 0.3333, 0.434], ["C", 0.6667, 0.6667, 0.434], ["C", 0.8333, 0.0, 0.434], ["C", 0.6667, 0.1667, 0.434], ["C", 0.8333, 0.5, 0.434], ["C", 0.0, 0.8333, 0.434], ["C", 0.0, 0.3333, 0.434], ["Si", 0.1667, 0.6667, 0.3963], ["Si", 0.3333, 0.0, 0.3963], ["Si", 0.1667, 0.1667, 0.3963], ["Si", 0.3333, 0.5, 0.3963], ["Si", 0.5, 0.8333, 0.3963], ["Si", 0.5, 0.3333, 0.3963], ["Si", 0.6667, 0.6667, 0.3963], ["Si", 0.8333, 0.0, 0.3963], ["Si", 0.6667, 0.1667, 0.3963], ["Si", 0.8333, 0.5, 0.3963], ["Si", 0.0, 0.8333, 0.3963], ["Si", 0.0, 0.3333, 0.3963], ["C", 1.0, 0.5, 0.3839], ["C", 0.1667, 0.8333, 0.3839], ["C", 0.0, 0.0, 0.3839], ["C", 0.1667, 0.3333, 0.3839], ["C", 0.3333, 0.6667, 0.3839], ["C", 0.3333, 0.1667, 0.3839], ["C", 0.5, 0.5, 0.3839], ["C", 0.6667, 0.8333, 0.3839], ["C", 0.5, 1.0, 0.3839], ["C", 0.6667, 0.3333, 0.3839], ["C", 0.8333, 0.6667, 0.3839], ["C", 0.8333, 0.1667, 0.3839], ["Si", 1.0, 0.5, 0.3461], ["Si", 0.1667, 0.8333, 0.3461], ["Si", 0.0, 0.0, 0.3461], ["Si", 0.1667, 0.3333, 0.3461], ["Si", 0.3333, 0.6667, 0.3461], ["Si", 0.3333, 0.1667, 0.3461], ["Si", 0.5, 0.5, 0.3461], ["Si", 0.6667, 0.8333, 0.3461], ["Si", 0.5, 1.0, 0.3461], ["Si", 0.6667, 0.3333, 0.3461], ["Si", 0.8333, 0.6667, 0.3461], ["Si", 0.8333, 0.1667, 0.3461], ["C", 0.1667, 0.6667, 0.3335], ["C", 0.3333, 0.0, 0.3335], ["C", 0.1667, 0.1667, 0.3335], ["C", 0.3333, 0.5, 0.3335], ["C", 0.5, 0.8333, 0.3335], ["C", 0.5, 0.3333, 0.3335], ["C", 0.6667, 0.6667, 0.3335], ["C", 0.8333, 0.0, 0.3335], ["C", 0.6667, 0.1667, 0.3335], ["C", 0.8333, 0.5, 0.3335], ["C", 0.0, 0.8333, 0.3335], ["C", 0.0, 0.3333, 0.3335], ["H", 0.1667, 0.6667, 0.3121], ["H", 0.3333, 0.0, 0.3121], ["H", 0.1667, 0.1667, 0.3121], ["H", 0.3333, 0.5, 0.3121], ["H", 0.5, 0.8333, 0.3121], ["H", 0.5, 0.3333, 0.3121], ["H", 0.6667, 0.6667, 0.3121], ["H", 0.8333, 0.0, 0.3121], ["H", 0.6667, 0.1667, 0.3121], ["H", 0.8333, 0.5, 0.3121], ["H", 0.0, 0.8333, 0.3121], ["H", 0.0, 0.3333, 0.3121], ["Si", 0.9996, 0.5029, 0.9988], ["Si", 0.169, 0.8339, 0.0005], ["Si", 0.0022, 0.9998, 0.9972], ["Si", 0.1665, 0.3318, 0.9988], ["Si", 0.3337, 0.6661, 0.9999], ["Si", 0.3413, 0.165, 0.0], ["Si", 0.4988, 0.499, 0.999], ["Si", 0.6669, 0.834, 0.9986], ["Si", 0.4985, 0.9969, 0.9997], ["Si", 0.6669, 0.3328, 0.0103], ["Si", 0.8242, 0.6612, 0.9986], ["Si", 0.8349, 0.1758, 0.9984], ["C", 0.1669, 0.6664, 0.0125], ["C", 0.3346, 0.9985, 0.0134], ["C", 0.17, 0.1654, 0.0112], ["C", 0.3328, 0.4991, 0.0118], ["C", 0.5008, 0.8328, 0.0125], ["C", 0.5007, 0.3351, 0.0138], ["C", 0.6641, 0.6666, 0.0122], ["C", 0.8356, 0.0043, 0.0104], ["C", 0.6644, 0.1637, 0.0129], ["C", 0.8337, 0.5008, 0.0132], ["C", 0.9973, 0.8301, 0.0107], ["C", 0.0017, 0.3366, 0.0119], ["Si", 0.167, 0.6662, 0.05], ["Si", 0.333, 0.999, 0.0504], ["Si", 0.1665, 0.1656, 0.0493], ["Si", 0.3333, 0.5004, 0.0497], ["Si", 0.4997, 0.8327, 0.0499], ["Si", 0.499, 0.334, 0.0515], ["Si", 0.666, 0.6672, 0.0497], ["Si", 0.8346, 0.0011, 0.049], ["Si", 0.6659, 0.1643, 0.0512], ["Si", 0.8346, 0.5015, 0.0512], ["Si", 0.999, 0.8331, 0.0492], ["Si", 0.001, 0.3339, 0.0496], ["C", 0.1667, 0.5, 0.0627], ["C", 0.3333, 0.8333, 0.0627], ["C", 0.1667, 1.0, 0.0627], ["C", 0.3333, 0.3333, 0.0627], ["C", 0.5, 0.6667, 0.0627], ["C", 0.5, 0.1667, 0.0627], ["C", 0.6667, 0.5, 0.0627], ["C", 0.8333, 0.8333, 0.0627], ["C", 0.6667, 1.0, 0.0627], ["C", 0.8333, 0.3333, 0.0627], ["C", 0.0, 0.6667, 0.0627], ["C", 0.0, 0.1667, 0.0627], ["Si", 0.1667, 0.5, 0.1005], ["Si", 0.3333, 0.8333, 0.1005], ["Si", 0.1667, 1.0, 0.1005], ["Si", 0.3333, 0.3333, 0.1005], ["Si", 0.5, 0.6667, 0.1005], ["Si", 0.5, 0.1667, 0.1005], ["Si", 0.6667, 0.5, 0.1005], ["Si", 0.8333, 0.8333, 0.1005], ["Si", 0.6667, 1.0, 0.1005], ["Si", 0.8333, 0.3333, 0.1005], ["Si", 0.0, 0.6667, 0.1005], ["Si", 0.0, 0.1667, 0.1005], ["C", 0.1667, 0.6667, 0.1131], ["C", 0.3333, 0.0, 0.1131], ["C", 0.1667, 0.1667, 0.1131], ["C", 0.3333, 0.5, 0.1131], ["C", 0.5, 0.8333, 0.1131], ["C", 0.5, 0.3333, 0.1131], ["C", 0.6667, 0.6667, 0.1131], ["C", 0.8333, 0.0, 0.1131], ["C", 0.6667, 0.1667, 0.1131], ["C", 0.8333, 0.5, 0.1131], ["C", 0.0, 0.8333, 0.1131], ["C", 0.0, 0.3333, 0.1131], ["Si", 0.1667, 0.6667, 0.1508], ["Si", 0.3333, 0.0, 0.1508], ["Si", 0.1667, 0.1667, 0.1508], ["Si", 0.3333, 0.5, 0.1508], ["Si", 0.5, 0.8333, 0.1508], ["Si", 0.5, 0.3333, 0.1508], ["Si", 0.6667, 0.6667, 0.1508], ["Si", 0.8333, 0.0, 0.1508], ["Si", 0.6667, 0.1667, 0.1508], ["Si", 0.8333, 0.5, 0.1508], ["Si", 0.0, 0.8333, 0.1508], ["Si", 0.0, 0.3333, 0.1508], ["C", 1.0, 0.5, 0.1633], ["C", 0.1667, 0.8333, 0.1633], ["C", 0.0, 0.0, 0.1633], ["C", 0.1667, 0.3333, 0.1633], ["C", 0.3333, 0.6667, 0.1633], ["C", 0.3333, 0.1667, 0.1633], ["C", 0.5, 0.5, 0.1633], ["C", 0.6667, 0.8333, 0.1633], ["C", 0.5, 1.0, 0.1633], ["C", 0.6667, 0.3333, 0.1633], ["C", 0.8333, 0.6667, 0.1633], ["C", 0.8333, 0.1667, 0.1633], ["Si", 1.0, 0.5, 0.2011], ["Si", 0.1667, 0.8333, 0.2011], ["Si", 0.0, 0.0, 0.2011], ["Si", 0.1667, 0.3333, 0.2011], ["Si", 0.3333, 0.6667, 0.2011], ["Si", 0.3333, 0.1667, 0.2011], ["Si", 0.5, 0.5, 0.2011], ["Si", 0.6667, 0.8333, 0.2011], ["Si", 0.5, 1.0, 0.2011], ["Si", 0.6667, 0.3333, 0.2011], ["Si", 0.8333, 0.6667, 0.2011], ["Si", 0.8333, 0.1667, 0.2011], ["C", 0.1667, 0.6667, 0.2137], ["C", 0.3333, 0.0, 0.2137], ["C", 0.1667, 0.1667, 0.2137], ["C", 0.3333, 0.5, 0.2137], ["C", 0.5, 0.8333, 0.2137], ["C", 0.5, 0.3333, 0.2137], ["C", 0.6667, 0.6667, 0.2137], ["C", 0.8333, 0.0, 0.2137], ["C", 0.6667, 0.1667, 0.2137], ["C", 0.8333, 0.5, 0.2137], ["C", 0.0, 0.8333, 0.2137], ["C", 0.0, 0.3333, 0.2137], ["H", 0.1667, 0.6667, 0.235], ["H", 0.3333, 0.0, 0.235], ["H", 0.1667, 0.1667, 0.235], ["H", 0.3333, 0.5, 0.235], ["H", 0.5, 0.8333, 0.235], ["H", 0.5, 0.3333, 0.235], ["H", 0.6667, 0.6667, 0.235], ["H", 0.8333, 0.0, 0.235], ["H", 0.6667, 0.1667, 0.235], ["H", 0.8333, 0.5, 0.235], ["H", 0.0, 0.8333, 0.235], ["H", 0.0, 0.3333, 0.235], ["O", 0.3549, 0.7653, 0.7657], ["O", 0.5599, 0.3865, 0.9009], ["O", 0.8379, 0.6768, 0.5809], ["Ba", 0.4095, 0.2398, 0.7387], ["O", 0.5471, 0.8047, 0.696], ["O", 0.7673, 0.2082, 0.7022], ["O", 0.039, 0.6187, 0.8939], ["Ba", 0.8533, 0.869, 0.6167], ["O", 0.1751, 0.3288, 0.581], ["Ba", 0.6411, 0.7813, 0.7857], ["O", 0.8198, 0.043, 0.7623], ["O", 0.3337, 0.6772, 0.9667], ["Ba", 0.7739, 0.1826, 0.8088], ["Al", 0.5118, 0.6664, 0.5948], ["O", 0.3003, 0.8628, 0.8647], ["O", 0.3969, 0.0827, 0.7006], ["O", 0.3829, 0.1746, 0.9689], ["O", 0.4952, 0.9873, 0.9669], ["O", 0.2949, 0.1172, 0.8454], ["Ba", 0.9879, 0.7615, 0.9345], ["O", 0.2202, 0.7821, 0.6587], ["O", 0.9851, 0.4938, 0.6487], ["O", 0.8073, 0.1578, 0.58], ["Ba", 0.2765, 0.662, 0.7058], ["Al", 0.3415, 0.838, 0.9535], ["Ba", 0.5109, 0.8934, 0.6527], ["Ba", 0.2319, 0.1907, 0.9358], ["O", 0.9169, 0.7201, 0.6524], ["O", 0.1642, 0.3287, 0.9664], ["O", 0.6647, 0.8319, 0.9663], ["O", 0.0829, 0.2881, 0.8259], ["Ba", 0.7691, 0.6099, 0.8716], ["Al", 0.0297, 0.6554, 0.6657], ["O", 0.2941, 0.5994, 0.8816], ["O", 0.7439, 0.0993, 0.8596], ["Ba", 0.8246, 0.0333, 0.9353], ["Ba", 0.54, 0.6494, 0.9313], ["Ba", 0.9336, 0.0098, 0.8667], ["Ba", 0.1669, 0.4897, 0.7764], ["Ba", 0.2466, 0.1521, 0.6019], ["O", 0.0868, 0.2379, 0.8966], ["Ba", 0.9756, 0.3824, 0.8643], ["O", 0.5444, 0.9327, 0.8086], ["O", 0.9868, 0.5181, 0.967], ["Al", 0.3971, 0.9129, 0.7891], ["O", 0.6638, 0.1662, 0.6279], ["O", 0.6436, 0.3012, 0.5795], ["O", 0.4933, 0.4761, 0.967], ["Ba", 0.5361, 0.8268, 0.8558], ["O", 0.0048, 0.0177, 0.5796], ["O", 0.1918, 0.8423, 0.9678], ["O", 0.8203, 0.2005, 0.967], ["O", 0.9185, 0.849, 0.7732], ["Ba", 0.1421, 0.972, 0.6795], ["O", 0.6274, 0.4465, 0.7115], ["Ba", 0.1323, 0.8313, 0.7508], ["O", 0.7722, 0.398, 0.8388], ["Ba", 0.297, 0.3665, 0.8638], ["Ba", 0.7845, 0.4945, 0.6153], ["O", 0.1329, 0.119, 0.7522], ["O", 0.9873, 0.49, 0.5825], ["O", 0.1183, 0.4313, 0.7274], ["O", 0.1794, 0.8799, 0.58], ["O", 0.7835, 0.8106, 0.9028], ["Ba", 0.188, 0.7022, 0.609], ["Al", 0.9422, 0.9882, 0.7501], ["Ba", 0.1206, 0.4741, 0.9333], ["O", 0.9915, 0.5673, 0.7718], ["Al", 0.2303, 0.723, 0.8889], ["Ba", 0.5945, 0.0011, 0.7316], ["Ba", 0.8657, 0.4524, 0.7285], ["Ba", 0.7228, 0.7025, 0.6931], ["O", 0.5443, 0.7044, 0.6283], ["O", 0.4968, 0.0011, 0.5795], ["O", 0.0323, 0.6766, 0.7012], ["Ba", 0.8968, 0.6518, 0.8092], ["O", 0.2406, 0.8826, 0.8078], ["O", 0.5049, 0.5089, 0.5806], ["O", 0.7988, 0.6315, 0.9667], ["O", 0.0884, 0.1165, 0.6415], ["Ba", 0.9952, 0.2065, 0.701], ["Al", 0.2168, 0.9236, 0.8418], ["Ba", 0.6421, 0.353, 0.9486], ["O", 0.3111, 0.8066, 0.9198], ["O", 0.665, 0.7062, 0.8315], ["Ba", 0.548, 0.1927, 0.8658], ["O", 0.0275, 0.851, 0.8444], ["Ba", 0.6157, 0.2676, 0.6753], ["O", 0.0087, 0.9979, 0.9644], ["O", 0.3587, 0.6651, 0.58], ["Al", 0.6484, 0.1482, 0.5937], ["O", 0.9219, 0.9347, 0.716], ["Ba", 0.9928, 0.2903, 0.6186], ["O", 0.4421, 0.0637, 0.7679], ["O", 0.6575, 0.8202, 0.5791], ["Ba", 0.1302, 0.0946, 0.8031]]}, "definitions": "The barrier for holes is the channel's valence edge less the insulator's, and that for electrons is the insulator's conduction edge less the channel's. By our own rule, the glass's valence edge passes over one filled level for every 20 anions, which in oxides usually puts it 0.2 to 0.7 eV under the highest, and with nitrogen can put it further. Its conduction edge passes over up to as many empty levels that are spread over fewer than ten atoms.", "run_times": ["r²SCAN and HSE06 on the channel's crystal (8 atoms): 8 s on 16 vCPUs (Intel Xeon).", "melt, quench and vibrations of the glass with PET-MAD, 6 runs (105 atoms): 2,397 to 2,538 s each on 4 vCPUs (AMD EPYC).", "r²SCAN relaxation of the glass in the DFT code, 6 runs (105 atoms): 205 to 1,038 s each on 16 vCPUs (AMD EPYC, Intel Xeon).", "levels of the glass in the DFT code, once with HSE06 and twice with dielectric-dependent PBE0, 6 runs (105 atoms): 529 to 970 s each on 16 vCPUs (AMD EPYC, Intel Xeon).", "melt and quench of the insulator on the channel with PET-MAD, 10 runs (264 atoms): 744 to 1,580 s each on 16 vCPUs (AMD EPYC, Intel Xeon).", "r²SCAN relaxation of the stack in the DFT code, 10 runs (360 atoms): 208 to 429 s each on 16 vCPUs (AMD EPYC, Intel Xeon)."]}